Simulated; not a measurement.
{"formula": "FeSe2", "space_group": "Cmce", "property": "electric field gradients and quadrupole couplings", "method": {"name": "r²SCAN+rVV10", "program": "dft", "known_error": "In our tests on 74 crystals, none a known magnet or with a U, 83 quadrupole couplings lay typically 10% from the measured ones, but small ones can be far off, and in four salts with nearly degenerate d orbitals Fe's Mössbauer splittings were mostly 1.6 to 3 times too large."}, "notes": ["The gradients are for atoms at rest. Vzz is the tensor's principal value of largest size.", "The remaining notes are on the crystal's structure and ground state.", "Without a U, r²SCAN+rVV10 can turn an insulating sulfide or selenide with moments into a metal, as r²SCAN did GaV₄S₈ in our tests, though most such metals had no gap in HSE06 either.", "r²SCAN+rVV10 can give a metal moments that are too large, or that the real one lacks, and can choose the wrong order."], "caution": "Some of these results are doubtful; see the notes after them.", "structure": {"cell": {"a": 3.544, "b": 5.817, "c": 11.546}, "sites": [["Fe", "4a", 0, 0, 0], ["Se", "8f", 0, 0.1602, 0.3814]], "relaxed_in": "r²SCAN+rVV10", "starting_structure": "a calculated one from the Alexandria database"}, "values": {"sites": {"Fe": {"Vzz_1e21_V_per_m2": 7.39, "asymmetry": 0.14, "Vzz_axis": "at 23° to its shortest bond (to Se)"}, "Se": {"Vzz_1e21_V_per_m2": 6.04, "asymmetry": 0.89}}}, "ground_state": {"method": "r²SCAN+rVV10", "program": "dft", "energy_above_hull_meV_per_atom": 100, "magnetic_order": "antiferromagnetic", "kind_of_order_is_decided_in_this_method": false}, "notes_on_the_results": {"notes": ["At Fe, a coarser mesh of k-points changes the gradient by 8%.", "Among the atoms of Fe, Vzz lies along 2 different directions.", "By Löwdin's projections, Fe's d orbitals hold 6.62 electrons, and dxy + dx²−y² − (dxz + dyz)/2 − dz² is +0.36, with z along the axis of Vzz. These counts move charge from anions to cations, so they compare only between sites with like neighbours, and to about 0.03 electron. A positive imbalance makes Vzz more positive, but uneven p orbitals, which aren't counted, often outweigh it.", "At Se, a coarser mesh of k-points may change the gradient by up to a quarter, or by 0.04 × 10²¹ V/m² where it is small.", "The gradients are those of the magnetic state, whose order, uneven filling of the orbitals or slight distortion can give a site a gradient or an asymmetry that the structure's symmetry forbids. Where it makes a site's atoms differ, the largest is given. Vzz runs from −5.71 to +6.04 at Se.", "Where the asymmetry is near 1, Vzz's sign and axis say little.", "The remaining notes are on the crystal's structure and ground state.", "The crystal's relaxation began in space group Pnma with 12 atoms in the primitive cell, and ended within 0.03 Å of the higher symmetry of space group Cmce.", "The crystal lies 100 meV per atom above another structure of this formula, a measured one (COD 9017436) in space group Pnnm.", "The magnetic order is undecided, since the lowest states are too close to rank with confidence.", "In its magnetic order, a distortion strains the crystal by up to 0.3% and shifts atoms by up to 0.02 Å, which is averaged out in the structure that is given."]}, "run_times": {"this_property": ["r²SCAN+rVV10 single point with electric field gradients, with its SCF unconverged, 3 runs (24 atoms, spin-polarised): from 20 min (180 k-points) to 67 min (384 k-points) on 16 vCPUs (Intel Xeon), summing to 2.1 h.", "r²SCAN+rVV10 single point with electric field gradients, 2 runs (24 atoms, spin-polarised): 18 min (180 k-points) and 86 min (384 k-points) on 32 vCPUs (Intel Xeon).", "r²SCAN+rVV10 single point, with its SCF unconverged (24 atoms, 180 k-points, spin-polarised): 15 min on 16 vCPUs (Intel Xeon).", "r²SCAN+rVV10 single point (24 atoms, 180 k-points, spin-polarised): 21 min on 32 vCPUs (Intel Xeon).", "Together these used 105 vCPU-hours."]}}